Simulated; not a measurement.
{"formula": "Y8As3PSe4", "space_group": "R-3m", "property": "plasma frequency and Fermi velocity", "method": {"name": "r²SCAN", "program": "The DFT code and BoltzTraP2 26.3.1", "known_error": "In our tests on 28 metals, its plasma frequencies missed the measured ones by 13% in the median and were mostly too high, most of all in the magnets Fe and FeSn, at 1.7 and 2.6 times the measured."}, "notes": ["BoltzTraP2 interpolated the bands from 3281 irreducible k-points. The sums over the Fermi surface are at 300 K, without spin–orbit coupling. The plasma frequency is Drude's, unscreened. All electrons are taken to have one mean free path λ, which isn't calculated. Correlations that make electrons heavier are left out."], "structure": {"cell": {"a": 8.156, "c": 20.13}, "sites": [["Y", "6c", 0, 0, 0.2456], ["Y", "18h", 0.1639, 0.8361, 0.5778], ["As", "9d", 0.5, 0, 0.5], ["P", "3b", 0, 0, 0.5], ["Se", "3a", 0, 0, 0], ["Se", "9e", 0.5, 0, 0]], "relaxed_in": "r²SCAN", "starting_structure": "a calculated one from the Alexandria database"}, "values": {"plasma_frequency_eV": 4.34, "rms_fermi_velocity_1e5_m_per_s": 7.11, "resistivity_times_mean_free_path_1e-16_ohm_m2": 19.4, "lowest_plasma_frequency_eV": 3.88, "highest_plasma_frequency_eV": 4.55, "resistivity_times_mean_free_path_along_best_axis_1e-16_ohm_m2": 17.8, "resistivity_times_mean_free_path_along_worst_axis_1e-16_ohm_m2": 23.6}, "ground_state": {"method": "r²SCAN", "program": "dft", "energy_above_hull_meV_per_atom": 2, "magnetic_order": "none"}, "notes_on_the_results": {"notes": ["The plasma frequency is 4.55 eV in the ab plane and 3.88 along c, with a root mean square of 4.34. On their own k-mesh, these sums have 0.34 states per eV and atom at the Fermi level.", "The resistivity times λ is 17.8 × 10⁻¹⁶ Ω m² in the ab plane and 23.6 along c, with a harmonic mean of 19.4."]}, "run_times": {"this_property": ["r²SCAN single point with band energies, 13 runs (16 atoms, 5×5×5 k-mesh): from 8 s (bands at 32 k-points) to 81 s (bands at 1,093 k-points) on 16 vCPUs (AMD EPYC), summing to 8.4 min.", "BoltzTraP2, band interpolation and Boltzmann transport, 5 runs (16 atoms, 6 bands): from 4 s (32 irreducible k-points) to 10 s (1,156 irreducible k-points) on 4 vCPUs (Intel Xeon), summing to 31 s.", "BoltzTraP2, band interpolation and Boltzmann transport (16 atoms, 6 bands, 3,281 irreducible k-points): 48 s on 32 vCPUs (AMD EPYC).", "Together these used 2.7 vCPU-hours."]}}